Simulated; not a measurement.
{"formula": "NaLi5Br6", "space_group": "C2/m", "property": "spin–orbit splittings at the band edges", "method": {"name": "r²SCAN with spin–orbit coupling", "program": "dft", "known_error": "In our tests on 11 semiconductors with no atom heavier than tellurium, r²SCAN's split-off energies were typically 5% under the measured ones (in Carrier and Wei, arXiv:cond-mat/0403409), while its gaps are usually too narrow, and its spin splittings have had only one test against measurement (Sakano et al., arXiv:1205.3005)."}, "notes": ["The bands, and so the gap, were made self-consistent with spin–orbit coupling, with no atom moved.", "The crystal has an inversion, which with time reversal keeps every level twofold, so no band's spins are split.", "The remaining notes are on the crystal's structure and ground state.", "The gap of a halide in r²SCAN is typically 25 to 35% too narrow, by our tests."], "caution": "Some of these results are doubtful; see the notes after them.", "structure": {"cell": {"a": 6.819, "b": 11.823, "c": 6.811, "beta": 109.44}, "sites": [["Na", "2a", 0, 0, 0], ["Li", "2d", 0, 0.5, 0.5], ["Li", "4g", 0, 0.3323, 0], ["Li", "4h", 0, 0.1674, 0.5], ["Br", "4i", 0.258, 0, 0.7396], ["Br", "8j", 0.2418, 0.3274, 0.7461]], "relaxed_in": "r²SCAN", "starting_structure": "a calculated one from the Alexandria database"}, "values": {"r²SCAN_gap_without_the_coupling_eV": 5.64, "r²SCAN_gap_with_the_coupling_eV": 5.47, "valence_top_at": "Γ", "conduction_bottom_at": "Γ", "valence_spin_splitting_meV": 0, "valence_spin_splitting_coefficient_α_eV_Å": 0, "conduction_spin_splitting_meV": 0, "conduction_spin_splitting_coefficient_α_eV_Å": 0}, "ground_state": {"method": "r²SCAN", "program": "dft", "energy_above_hull_meV_per_atom": 14, "magnetic_order": "none"}, "notes_on_the_results": {"notes": ["Without the coupling, the valence edge at Γ has three levels within 13 meV. With it, the second pair of levels there lies 6.3 meV lower than the first, and the third 294 meV lower. The closest fit to one threefold level has a split-off energy of 291 meV. That doesn't count as a value, since without the coupling another level lies only 276 meV beyond them, and may be among those pairs.", "Without the coupling, the conduction edge isn't a threefold level that lies clear of the other bands, so it gets no split-off energy."]}, "run_times": {"this_property": ["r²SCAN+SOC single point with band energies (12 atoms, 36 k-points, with a search for the band edges over many further k-points): 4 s on 16 vCPUs (AMD EPYC)."]}}